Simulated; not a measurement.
{"formula": "Mn2Fe3Nb(PO4)6", "space_group": "R3", "property": "relaxed structure and formation energy", "method": {"name": "r²SCAN+U (U = 1.7 eV on Mn and 2.5 eV on Fe)", "program": "dft", "known_error": "On oxides and halides with a U in our tests, it missed measured formation enthalpies by 0.03 eV per atom and volumes by 1% on average. Its competing phases and elements may have used any of our builds. Put on one zero, their energies agreed within 0.13 meV per atom in nine of ten, but about one magnetic run in fifty ended in another state."}, "notes": ["A learned potential took the relaxation's first steps, and DFT finished it. No distortion of lower symmetry was looked for, except any that an order of spins or orbitals brings, so the crystal may be unstable against one.", "The hull is built from a list of measured and predicted phases of these elements, in the same method. Most of those were relaxed by a learned potential and then loosely by DFT, which in a few left the potential's cell as it was.", "The energies of the metals with a U, and of O₂, F₂ and Cl₂, each have a shift that is fitted to measured formation enthalpies.", "A label such as Mn1 counts that element's sites, in the structure's order.", "Our list of phases has no other structure of this formula, so none was compared.", "The relaxed crystal is itself among the listed phases, one from the Materials Project.", "In our tests on oxides, the gap in r²SCAN with a U missed measured ones by 0.5 eV on average, and was about as often too wide as too narrow.", "r²SCAN+U can choose the wrong magnetic order, or give one to a crystal that really has none."], "values": {"formation_energy_eV_per_atom": -2.387, "energy_above_hull_meV_per_atom": 7, "band_gap_eV": 2.42, "gap_is_direct": true, "least_direct_gap_eV": 2.42, "density_g_per_cm3": 3.46, "volume_Å3_per_atom": 12.54, "magnetic_order": "ferrimagnetic", "kind_of_order_is_decided_in_this_method": true, "net_moment_μB_per_formula_unit": 5.0, "dimensions_of_bonding": 3, "is_polar": true, "nearest_neighbours_Å": {"P–O": 1.51, "Fe–O": 1.91, "Nb–O": 1.91, "Mn–O": 2.17}, "neighbours": {"Mn1": "6 O (3 at 2.17 and 3 at 2.33 Å)", "Mn2": "6 O (3 at 2.22 and 3 at 2.23 Å)", "Fe1, Fe2 and Fe3": "6 O at 1.91 to 2.10 Å [FeO₆ octahedron, angles 77 to 99°]", "Nb": "6 O (3 at 1.91 and 3 at 2.03 Å) [NbO₆ octahedron, angles 80 to 95°]", "P1 and P2": "4 O at 1.51 to 1.58 Å", "O1": "1 P at 1.58 Å and 1 Nb at 1.91 Å (P–O–Nb 158°)", "O2": "1 P at 1.58 Å, 1 Nb at 2.03 Å (P–O–Nb 135°) and 1 Mn at 2.33 Å", "O3, O7 and O8": "1 P at 1.53 Å, 1 Fe at 2.07 to 2.10 Å and 1 Mn at 2.17 to 2.23 Å", "O4, O5 and O6": "1 P at 1.51 Å and 1 Fe at 1.91 to 1.94 Å (P–O–Fe 151 to 154°)"}, "shortest_distances_of_other_pairs_Å": {"Mn–Fe": 3.0, "Mn–Nb": 3.14}, "lowest_mixture_of_other_formulas": [{"formula": "FePO4", "space_group": "P-1", "share_of_atoms": 0.5, "formation_energy_eV_per_atom": -2.197, "structure_is_from": "the Materials Project"}, {"formula": "Mn2P2O7", "space_group": "C2/m", "share_of_atoms": 0.306, "formation_energy_eV_per_atom": -2.459}, {"formula": "NbO(PO4)", "space_group": "P2_1/c", "share_of_atoms": 0.194, "formation_energy_eV_per_atom": -2.8, "structure_is_from": "the Materials Project"}], "energy_above_that_mixture_meV_per_atom": 7}, "structure": {"cell": {"a": 8.616, "c": 21.07}, "sites": [["Mn", "3a", 0, 0, -0.0003], ["Mn", "3a", 0, 0, 0.4959], ["Fe", "3a", 0, 0, 0.1423], ["Fe", "3a", 0, 0, 0.3503], ["Fe", "3a", 0, 0, 0.6398], ["Nb", "3a", 0, 0, 0.8508], ["P", "9b", 0.0035, 0.7105, 0.2457], ["P", "9b", 0.0362, 0.369, 0.4093], ["O", "9b", 0.0073, 0.1917, 0.8026], ["O", "9b", 0.0116, 0.8307, 0.9154], ["O", "9b", 0.0249, 0.1877, 0.4189], ["O", "9b", 0.1394, 0.6729, 0.9729], ["O", "9b", 0.1378, 0.4693, 0.351], ["O", "9b", 0.1427, 0.6751, 0.8525], ["O", "9b", 0.166, 0.4839, 0.7403], ["O", "9b", 0.1695, 0.6893, 0.24]], "relaxed_in": "r²SCAN+U (U = 1.7 eV on Mn and 2.5 eV on Fe)", "before_relaxation": {"source": "a calculated one from the Materials Project", "space_group": "R3", "cell": {"a": 8.701, "c": 21.331}, "sites": [["Mn", "3a", 0, 0, 0], ["Mn", "3a", 0, 0, 0.4958], ["Fe", "3a", 0, 0, 0.1422], ["Fe", "3a", 0, 0, 0.3503], ["Fe", "3a", 0, 0, 0.6397], ["Nb", "3a", 0, 0, 0.8513], ["P", "9b", 0.0049, 0.7121, 0.2456], ["P", "9b", 0.0367, 0.3696, 0.4094], ["O", "9b", 0.0048, 0.1914, 0.8029], ["O", "9b", 0.0161, 0.8321, 0.9158], ["O", "9b", 0.0218, 0.1864, 0.4184], ["O", "9b", 0.1383, 0.6687, 0.9723], ["O", "9b", 0.139, 0.47, 0.3517], ["O", "9b", 0.1396, 0.6702, 0.8523], ["O", "9b", 0.1678, 0.4824, 0.7409], ["O", "9b", 0.1679, 0.6854, 0.2404]]}}, "notes_on_the_results": {"notes": ["Through its 6 O, Mn1 shares faces with 1 Fe and 1 Nb, and corners with 6 P. Through its 6 O, Mn2 shares faces with 2 Fe, and corners with 6 P. Through its 6 O, each Fe shares a face with 1 Mn, and corners with 6 P. Through its 6 O, Nb shares a face with 1 Mn, and corners with 6 P. Through its 4 O, each P shares corners with 2 Mn, 3 Fe and 1 Nb.", "The formation energy is relative to Mn's fitted energy, Fe's fitted energy, bcc Nb, black P (measured enthalpies usually start from red P or else from white P, which lies higher) and O₂'s fitted energy.", "The FePO₄ in the mixture lies 17 meV per atom below a measured form, which is in space group P3_121 (COD 1518115).", "Occupations of the d shells' natural orbitals, out of 1 for each spin, with U = 2.5 eV on Fe and 1.7 eV on Mn: Mn1, majority 1.00 × 2, 0.99 × 3 and minority 0.07 × 2, 0.02 × 3; Mn2, majority 1.00 × 2, 0.99 × 3 and minority 0.07 × 2, 0.02 × 3; Fe1, majority 1.00, 0.99 × 4 and minority 0.21 × 2, 0.10 × 2, 0.08; Fe2, majority 1.00, 0.99 × 4 and minority 0.21 × 2, 0.10 × 2, 0.07. Other sites are left out.", "The band gap is direct, at Γ. Both edges of the gap belong to the minority spin."]}, "run_times": {"relaxation_and_ground_state": ["The learned potential PET-OMat, first guess at the structure, which DFT may not use (36 atoms): 11 s on 4 vCPUs (AMD EPYC).", "r²SCAN+U single point, 44 runs (spin-polarised): from 7 s (36 atoms, 3×3×3 k-mesh, light settings) to 52 s (72 atoms, 16 k-points, light settings) on 16 vCPUs (AMD EPYC), summing to 18 min.", "r²SCAN+U relaxation (36 atoms, 3×3×3 k-mesh, spin-polarised, 6 steps): 25 s on 16 vCPUs (AMD EPYC).", "r²SCAN+U single point with band energies, 2 runs (36 atoms, 98 k-points, spin-polarised): 30 s (bands at 4 k-points) and 54 s (bands at 43 k-points) on 16 vCPUs (AMD EPYC).", "Together these used 5.3 vCPU-hours."]}}